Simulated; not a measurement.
{"formula": "Cs2HgPdCl6", "space_group": "I4/mmm", "property": "infrared spectrum", "method": {"name": "r²SCAN+rVV10, from the harmonic vibrations at Γ and the Born charges, with the response to a field in r²SCAN", "program": "dft", "known_error": "In our tests of r²SCAN on 200 measured infrared and Raman lines of 41 crystals, half of the frequencies were within 1.6% and nine in ten within 7%, soft ones worst, but no intensity was compared with a measurement."}, "notes": ["By symmetry, the optical modes are 2A1g + 2B1g + B2g + 3Eg, seen in Raman spectra alone; 4A2u + 5Eu, seen in infrared spectra alone; and A2g + B1u, seen in neither.", "Only a few kinds of bond are examined in naming a mode's motion, so it may also stretch others.", "The lines are at their harmonic, transverse frequencies. Stability away from Γ wasn't calculated. Intensities are areas, averaged over directions and for a mole of the formula as it's written. A relative one has the largest as 100, and is null where symmetry forbids the line. Brackets give the direction of the field that is absorbed. Only the main shares of the kinetic energy are given.", "The values leave out spin–orbit coupling.", "The remaining notes are on the crystal's structure and ground state.", "In our tests on compounds of Rh, Ir, Pd, Pt or Au with oxygen or a halogen, the gap in r²SCAN+rVV10 was typically 30 to 50% narrower than HSE06's, which may itself be too wide."], "values": {"infrared_active_lines": 9, "strongest_line_cm-1": 314, "its_intensity_km_per_mol": 554, "total_intensity_km_per_mol": 981, "highest_polar_longitudinal_frequency_cm-1": 339, "lines": [{"frequency_cm-1": 39, "symmetry": "A2g", "relative_intensity": null, "raman_active": false, "kinetic_energy": "Cl 100%"}, {"frequency_cm-1": 46, "symmetry": "Eg", "relative_intensity": null, "raman_active": true, "kinetic_energy": "Cs 94%"}, {"frequency_cm-1": 47, "symmetry": "B1g", "relative_intensity": null, "raman_active": true, "kinetic_energy": "Cs 99%"}, {"frequency_cm-1": 49, "symmetry": "A2u (∥ c)", "relative_intensity": 3, "raman_active": false, "kinetic_energy": "Cs 61%, Hg 25%"}, {"frequency_cm-1": 51, "symmetry": "Eu (⊥ c)", "relative_intensity": 3, "raman_active": false, "kinetic_energy": "Cs 59%, Hg 34%"}, {"frequency_cm-1": 52, "symmetry": "Eg", "relative_intensity": null, "raman_active": true, "kinetic_energy": "Cl 98%"}, {"frequency_cm-1": 78, "symmetry": "Eu (⊥ c)", "relative_intensity": 25, "raman_active": false, "kinetic_energy": "Cl 37%, Hg 37%, Pd 22%"}, {"frequency_cm-1": 85, "symmetry": "A2u (∥ c)", "relative_intensity": 11, "raman_active": false, "kinetic_energy": "Cl 39%, Pd 30%, Hg 27%"}, {"frequency_cm-1": 92, "symmetry": "B1u", "relative_intensity": null, "raman_active": false, "kinetic_energy": "Cl 100%"}, {"frequency_cm-1": 106, "symmetry": "Eg", "relative_intensity": null, "raman_active": true, "kinetic_energy": "Cl 95%"}, {"frequency_cm-1": 113, "symmetry": "Eu (⊥ c)", "relative_intensity": 22, "raman_active": false, "kinetic_energy": "Cl 94%"}, {"frequency_cm-1": 128, "symmetry": "A2u (∥ c)", "relative_intensity": 3, "raman_active": false, "kinetic_energy": "Pd 51%, Cl 48%"}, {"frequency_cm-1": 153, "symmetry": "B1g", "relative_intensity": null, "raman_active": true, "kinetic_energy": "Cl 99%"}, {"frequency_cm-1": 160, "symmetry": "Eu (⊥ c)", "relative_intensity": 0, "raman_active": false, "kinetic_energy": "Cl 77%, Pd 22%"}, {"frequency_cm-1": 246, "symmetry": "A1g", "relative_intensity": null, "raman_active": true, "kinetic_energy": "Cl 100%", "motion": "stretches Hg–Cl"}, {"frequency_cm-1": 271, "symmetry": "B2g", "relative_intensity": null, "raman_active": true, "kinetic_energy": "Cl 100%", "motion": "stretches Pd–Cl"}, {"frequency_cm-1": 313, "symmetry": "A1g", "relative_intensity": null, "raman_active": true, "kinetic_energy": "Cl 100%", "motion": "stretches Pd–Cl"}, {"frequency_cm-1": 314, "symmetry": "Eu (⊥ c)", "relative_intensity": 100, "raman_active": false, "kinetic_energy": "Cl 62%, Pd 38%", "motion": "stretches Pd–Cl"}, {"frequency_cm-1": 337, "symmetry": "A2u (∥ c)", "relative_intensity": 9, "raman_active": false, "kinetic_energy": "Cl 78%, Hg 22%", "motion": "stretches Hg–Cl"}]}, "structure": {"cell": {"a": 7.387, "c": 10.592}, "sites": [["Cs", "4d", 0, 0.5, 0.25], ["Hg", "2a", 0, 0, 0], ["Pd", "2b", 0, 0, 0.5], ["Cl", "4e", 0, 0, 0.2225], ["Cl", "8h", 0.2775, 0.2775, 0]], "relaxed_in": "r²SCAN+rVV10", "starting_structure": "a measured one from the Crystallography Open Database"}, "ground_state": {"method": "r²SCAN+rVV10", "program": "dft", "energy_above_hull_meV_per_atom": 0, "magnetic_order": "none"}, "notes_on_the_results": {"notes": ["The Born charges, as means over directions and each element's atoms, are 1.35 for Cs, 2.25 for Hg, 1.18 for Pd and −1.02 for Cl. A line's dipole needn't follow from the mean Born charges, since their principal values run from −0.84 to 2.20 for Pd and from −2.22 to −0.41 for Cl."]}, "run_times": {"this_property": ["r²SCAN+rVV10 finite-difference Γ-point phonons with their ground state (10 atoms, 75 k-points): 38 s on 16 vCPUs (AMD EPYC).", "r²SCAN DFPT permittivity and Born charges with their ground state (10 atoms, 75 k-points, 6×6×6 k-mesh for the density and further k-points of its own for the field's response): 55 s on 16 vCPUs (AMD EPYC).", "Together these used 25 vCPU-minutes."]}}